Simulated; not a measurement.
{"formula": "LiCl·H2O", "space_group": "Cmcm", "property": "Seebeck coefficient against doping and temperature", "of": {"carriers": "electrons"}, "method": {"name": "Boltzmann equation at a constant relaxation time, on r²SCAN's bands with spin–orbit coupling", "program": "The DFT code and BoltzTraP2 26.3.1", "known_error": "In our only tests with gaps over 1 eV in r²SCAN, on three oxides and TiCoSb, whose gaps reach 2.2 eV, it fell short of all 14 measured coefficients, typically by a third."}, "notes": ["BoltzTraP2 interpolated the bands from 156 k-points that symmetry leaves distinct, and misses further points near the edges by about 2 meV.", "Each mass is that of one parabolic band with as many electrons and the same conductivity or Seebeck coefficient.", "The values without an axis are for grains of all orientations side by side.", "While one sign of carrier conducts, the coefficient depends on how the relaxation time changes with energy, and not on its length. The second set of values has scattering in proportion to the density of states, which in doped crystals missed measurements by more, nearly always falling short, and sometimes had the wrong sign.", "The highest power factor is sought among the dopings of 10¹⁷ to 10²¹ per cm³ that give the coefficient the carriers' own sign, and leave the Fermi level within 0.5 eV of the gap.", "Doping only moves the Fermi level in the static crystal's bands, which is crude at 10²¹ per cm³. Phonon drag and polarons are left out, and whether the crystal can be so doped or so heated isn't calculated.", "The remaining notes are on the crystal's structure and ground state.", "The gap in r²SCAN is typically 20 to 30% too narrow, by our tests."], "caution": "Some of these results are doubtful; see the notes after them.", "structure": {"cell": {"a": 7.592, "b": 7.681, "c": 7.591}, "sites": [["Li", "4a", 0, 0, 0], ["Li", "4c", 0, 0.3197, 0.25], ["O", "8f", 0, 0.2652, 0.507], ["H", "16h", 0.1004, 0.3147, 0.5705], ["Cl", "8g", 0.2389, 0.0248, 0.25]], "relaxed_in": "r²SCAN", "starting_structure": "a measured one from the Crystallography Open Database"}, "values": {"net_doping_per_cm3": [1e+18, 1e+19, 1e+20, 1e+21], "seebeck_coefficient_microvolt_per_K": {"300 K": [-398, -208, -66, null], "600 K": [-488, -293, -120, null], "900 K": [-541, -345, -162, null]}, "seebeck_coefficient_with_scattering_by_density_of_states_microvolt_per_K": {"300 K": [-349, -165, -42, null], "600 K": [-439, -246, -84, null], "900 K": [-491, -296, -118, null]}, "seebeck_coefficient_by_axis_microvolt_per_K": {"a": {"300 K": [-398, -208, -66, null], "600 K": [-488, -293, -120, null], "900 K": [-542, -345, -162, null]}, "b": {"300 K": [-398, -208, -66, null], "600 K": [-488, -292, -120, null], "900 K": [-541, -344, -161, null]}, "c": {"300 K": [-398, -208, -66, null], "600 K": [-488, -293, -120, null], "900 K": [-541, -344, -161, null]}}, "conductivity_over_relaxation_time_1e18_per_ohm_m_s": {"300 K": [0.058, 0.58, 5.6, null], "600 K": [0.057, 0.57, 5.5, null], "900 K": [0.055, 0.55, 5.4, null]}, "conductivity_over_relaxation_time_by_axis_1e18_per_ohm_m_s": {"a": {"300 K": [0.051, 0.51, 4.9, null], "600 K": [0.05, 0.5, 4.8, null], "900 K": [0.049, 0.49, 4.7, null]}, "b": {"300 K": [0.064, 0.64, 6.1, null], "600 K": [0.062, 0.62, 6.0, null], "900 K": [0.061, 0.6, 5.9, null]}, "c": {"300 K": [0.06, 0.6, 5.7, null], "600 K": [0.059, 0.58, 5.6, null], "900 K": [0.057, 0.57, 5.5, null]}}, "fermi_level_above_the_conduction_band_bottom_eV": {"300 K": [-0.05, 0.02, 0.16, null], "600 K": [-0.16, -0.04, 0.14, null], "900 K": [-0.29, -0.11, 0.12, null]}, "conductivity_mass_in_electron_masses": {"300 K": [0.48, 0.48, 0.5, null], "600 K": [0.49, 0.5, 0.51, null], "900 K": [0.51, 0.51, 0.52, null]}, "seebeck_mass_in_electron_masses": {"300 K": [0.48, 0.48, 0.48, null], "600 K": [0.48, 0.48, 0.49, null], "900 K": [0.48, 0.48, 0.49, null]}, "highest_power_factor_over_relaxation_time_1e10_W_per_m_K2_s": {"300 K": 2.9, "600 K": 8.0, "900 K": 14}, "doping_at_that_power_factor_per_cm3": {"300 K": 3e+19, "600 K": 8e+19, "900 K": 1e+20}, "seebeck_coefficient_at_that_power_factor_microvolt_per_K": {"300 K": -130, "600 K": -135, "900 K": -135}, "gap_of_these_bands_eV": 6.15}, "ground_state": {"method": "r²SCAN", "program": "dft", "energy_above_hull_meV_per_atom": 0, "magnetic_order": "none"}, "notes_on_the_results": {"notes": ["The bands have a gap of 6.15 eV, against a gap of 6.17 eV without spin–orbit coupling.", "Within 0.3 eV of their bottom, the conduction bands have minima at Γ (one valley).", "A null Seebeck coefficient at one doping is where the Fermi level would lie over 0.5 eV beyond the gap, which wasn't calculated."]}, "run_times": {"this_property": ["r²SCAN+SOC single point with band energies, 3 runs (20 atoms, 36 k-points): from 9 s (bands at 42 k-points) to 19 s (bands at 117 k-points) on 16 vCPUs (AMD EPYC), summing to 37 s.", "BoltzTraP2, band interpolation and Boltzmann transport (20 atoms, 14 bands, 156 irreducible k-points): 5 s on 4 vCPUs (AMD EPYC).", "BoltzTraP2, band interpolation and search for valleys (20 atoms, 14 bands, 156 irreducible k-points): 3 s on 4 vCPUs (AMD EPYC).", "Together these used 10 vCPU-minutes."]}}